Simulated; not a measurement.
{"step": "SiF2N(CH3)2* → SiFN(CH3)2* + F*", "face": "NiSi₂(111)", "about": "Part of a network of reactions for the thermal atomic layer deposition of NiSi2 on itself. The slab was cut from the crystal at rev-vdW-DF2's lattice (a = 5.437 Å), and is 10.9 Å thick, with its lowest 50% of atoms held and Si outermost. In rev-vdW-DF2 it had the lowest surface energy of 18 endings of 9 low-index faces that aren't polar, each in its smallest cell, at chemical potentials midway between those of the film's equilibria with its two neighbouring solids. In rev-vdW-DF2's tests of this slab with Cl, CO and an adatom, a finer k-mesh than the energies' moved an energy of adsorption by up to 0.02 eV (2.5%), a wider cell (where the site was the same) by 0.009 eV (1.1%), and more held layers by 0.01 eV (1.2%), where the percentages are of those energies' mean size.", "method": "Plane-wave PAW DFT in our DFT code. rev-vdW-DF2 made the structures and vibrations, from starts that learned potentials proposed, and r²SCAN+rVV10, optB88-vdW and RPBE are single points on those structures. optB88-vdW is close kin to rev-vdW-DF2, so their agreement shows little, and RPBE has no dispersion, so it binds large fragments too weakly. A star marks what is adsorbed. Each fragment is alone in its cell on a clean face, where a film that grows is crowded and rough. Energies are electronic, with no zero-point energy unless they say so. The slab is Ni36Si72, with its lowest 54 atoms held, in a cell of 1.15 nm² by 27.5 Å, with a dipole correction. Its k-mesh is 2×2 shifted for structures and 3×3 shifted for energies, which are extrapolated from a Gaussian smearing of 0.2 eV. Each energy had a search for lower electronic states. rev-vdW-DF2's also tested for a magnet, and the other methods have spin only where it found one. Wavenumbers are with the slab held still, so by the reduced mass the stretch of a bond to one of its atoms is too low, by up to about half where that atom is much the lighter. Reactants and products are each at their lowest found, and apart, from runs that aren't among those timed here. Atoms count as bonded within 1.22 times the sum of their covalent radii plus 0.1 Å, and hollows of different stacking aren't told apart.", "search": "The learned potential PET-MAD began 18 scans and 40 guesses with the bonds half made, and refined the lowest, which it also tried at 24 other places. Another learned potential climbed from 32 copies of the lowest tops. DFT tried 1 of the lowest paths, and a lower one may exist. Moves between sites and conformers are taken to be faster than the step. One calculator jumped between all these structures, which is the likely cause of any warning on its trajectory's energy.", "known_errors": ["Against 15 barriers of small molecules on Ru, Rh, Ir and NiAl, derived from measurements (three are those of functionals that match molecular beams, one of them RPBE), the mean absolute error was 0.41 eV (46% of the mean size) in rev-vdW-DF2, 0.50 (55%) in r²SCAN+rVV10, 0.35 (39%) in optB88-vdW and 0.16 (18%) in RPBE. On average rev-vdW-DF2 put the 7 from the gas 0.56 eV (77%) too low, the 5 splittings on the surface 0.29 eV (31%) too low and the 3 recombinations 0.28 eV (22%) too high. In rev-vdW-DF2, 29 differences between them of over 0.2 eV (0.87 on average) were 58% off, and 86% had the right sign. So rev-vdW-DF2 missed our pass mark (0.2 eV and 25%, with differences under 50% off and 85% right in sign). RPBE met it. Trends between faces are barely tested. No measured case had a halogen, a precursor or a large ligand, or was on Mo or a silicide.", "A random 162 steps were searched again on PET-MAD alone, about three times as hard and from another seed. In rev-vdW-DF2 its top was over 0.1 eV lower (about 14% of a typical barrier) in 24, and that much higher in 11. Only 10 of the lower ones were converged saddles that lead to the products, and those were at most 0.5 eV lower.", "As a test of the program alone, VASP made r²SCAN+rVV10 single points on the same structures for 1099 steps of smaller fragments without spin. Its barriers differed from our DFT code's by a mean 0.004 eV (0.6% of their mean size), and by at most 0.03."], "outcome": "The top is a saddle that was converged on DFT's forces, with a negative curvature along its mode. DFT relaxations from its two sides gave the structures before and after it. Those could stop at 0.05 eV/Å, so either may be a shelf and no true minimum.", "top_above_the_reactants_eV": {"rev-vdW-DF2": 0.73, "r²SCAN+rVV10": 0.74, "optB88-vdW": 0.8, "RPBE": 0.78, "range": "0.07 eV, 9% of their mean size (0.07 eV without RPBE)"}, "reaction_energy_eV": {"rev-vdW-DF2": -0.04, "r²SCAN+rVV10": -0.04, "optB88-vdW": 0.0, "RPBE": -0.08, "range": "0.08 eV, of values near zero (0.04 eV without RPBE)", "signs": "too near zero to tell"}, "rates": {"about": "By transition-state theory, at kT/h over the highest in free energy of the top and the two sides, with no tunnelling, diffusion or count of equivalent paths. Where two fragments meet, a constant is per site, and is to be multiplied by both coverages. The adsorbate's atoms vibrate harmonically on a rigid slab, with imaginary modes and those under 50 cm⁻¹ raised to that, which understates the entropy of what is loosely bound.", "°C": [200, 300, 400], "forward": {"rev-vdW-DF2_zero_point_change_to_the_top_eV": -0.04, "rev-vdW-DF2_prefactor_over_the_top_at_300_°C_per_s": "3.8e+12", "log10_rate_constant_per_s": {"rev-vdW-DF2": [5.2, 6.6, 7.5], "r²SCAN+rVV10": [5.1, 6.5, 7.4], "optB88-vdW": [4.5, 5.9, 7.0], "RPBE": [4.6, 6.1, 7.1], "range": [0.7, 0.7, 0.5], "range_without_RPBE": [0.7, 0.7, 0.5]}}, "backward": {"rev-vdW-DF2_zero_point_change_to_the_top_eV": -0.01, "rev-vdW-DF2_prefactor_over_the_top_at_300_°C_per_s": "3.0e+12", "log10_rate_constant_per_s": {"rev-vdW-DF2": [4.4, 5.8, 6.8], "r²SCAN+rVV10": [4.2, 5.7, 6.7], "optB88-vdW": [4.1, 5.6, 6.6], "RPBE": [3.4, 5.0, 6.1], "range": [1.0, 0.8, 0.7], "range_without_RPBE": [0.3, 0.2, 0.2]}}}, "in_rev-vdW-DF2": {"apart": {"SiF2N(CH3)2*": "N to 1 Si; Si to 1 Si", "SiFN(CH3)2*": "N to 1 Si; Si to 1 Ni and 2 Si", "F*": "F to 1 Si"}, "along_the_path": {"before": {"eV_against_the_top_on_the_structures_mesh": -0.72, "parting_Si10–F12_Å": 1.61, "bonded": "N to 1 Si; Si to 1 Si"}, "top": {"eV_against_the_top_on_the_structures_mesh": 0.0, "parting_Si10–F12_Å": 2.02, "bonded": "N to 1 Si; Si to 1 Ni and 3 Si; F to 1 Si"}, "after": {"eV_against_the_top_on_the_structures_mesh": -0.38, "parting_Si10–F12_Å": 3.06, "bonded": "N to 1 Si; Si to 1 Ni and 2 Si; F to 1 Si"}}, "at_the_top": {"bonds_to_the_slab_Å": {"N5–Si(s)": [2.01], "Si10–Ni(s)": [2.31], "Si10–Si(s)": [2.37, 2.88, 2.88], "F12–Si(s)": [1.81]}, "own_bonds_Å": {"C1–N5": 1.49, "N5–C6": 1.49, "N5–Si10": 1.88, "Si10–F11": 1.62, "Si10–F12": 2.02}, "bader_charge_e": -0.67, "bader_charges_e": {"C1": 0.27, "N5": -1.49, "C6": 0.27, "Si10": 1.8, "F11": -0.85, "F12": -0.89}, "work_function_eV": {"clean": 4.74, "with_it": 4.12}, "d_band_centre_of_the_bonded_atoms_when_clean_eV": -2.67, "largest_move_of_a_slab_atom_Å": 0.13, "wavenumbers_cm-1": "152i 80 97 115 153 185 204 209 218 231 259 280 299 385 451 503 549 802 860 991 1075 1088 1150 1202 1387 1415 1417 1426 1438 1446 2931 2945 3010 3019 3020 3037", "structure_Å": "C1 0.00 0.00 2.70; H2 -0.41 0.28 3.68; H3 -0.73 -0.60 2.15; H4 0.92 -0.59 2.82; N5 0.33 1.24 1.93; C6 1.36 2.01 2.69; H7 0.99 2.21 3.70; H8 1.58 2.96 2.18; H9 2.29 1.42 2.74; Si10 -1.18 2.27 1.51; F11 -1.61 2.70 3.01; F12 -2.69 0.94 1.72; Si(s) 0.81 0.80 0.03; Ni(s) -1.16 1.82 -0.76; Si(s) -3.07 0.74 -0.04; Si(s) -1.07 4.17 0.10"}}, "run_times": ["a search for a fragment's poses with the learned potential PET-MAD (120 atoms): 791 s on 16 vCPUs (AMD EPYC).", "a search for a step's saddles with the learned potential PET-MAD (120 atoms): 1,540 s on 16 vCPUs (AMD EPYC).", "rev-vdW-DF2 search for a saddle and its ends in our DFT code, with the learned potential PET-MAD choosing the steps (120 atoms): 1,283 s on 16 vCPUs (Intel Xeon).", "rev-vdW-DF2 relaxation of a slab in our DFT code (108 atoms): 33 s on 16 vCPUs (AMD EPYC).", "rev-vdW-DF2 single point on a slab in our DFT code, with a search for lower electronic states, 3 runs (108 to 120 atoms): 26 to 336 s each on 16 vCPUs (AMD EPYC).", "r²SCAN+rVV10 single point on a slab in our DFT code, with a search for lower electronic states, 2 runs (108 to 120 atoms): 128 to 205 s each on 16 vCPUs (AMD EPYC).", "optB88-vdW single point on a slab in our DFT code, with a search for lower electronic states, 2 runs (108 to 120 atoms): 47 to 59 s each on 16 vCPUs (AMD EPYC).", "RPBE single point on a slab in our DFT code, with a search for lower electronic states, 2 runs (108 to 120 atoms): 45 to 53 s each on 16 vCPUs (AMD EPYC).", "searches for saddles and their ends with a learned potential, and not DFT (120 atoms): 25 s on one shared H100.", "rev-vdW-DF2 force constants of an adsorbate by finite differences in our DFT code, 2 runs (120 atoms): 595 to 2,165 s each on 16 vCPUs (AMD EPYC, Intel Xeon)."]}